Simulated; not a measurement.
{"formula": "Ce2NiIr", "space_group": "P2_1/m", "property": "orbital make-up of the electronic states", "method": {"name": "r²SCAN, with Löwdin's projections of the states", "program": "our DFT code", "known_error": "In our tests on 61 crystals, our DFT code and VASP agreed within 0.05 eV on a centre and 1 point on a share nine times in ten, but another choice of orbitals often changes a share by 10 to 60% of itself, and typically moves a centre by 0.1 eV, or by 0.3 for an early metal's d and 0.7 for a metal's p."}, "notes": ["Our DFT code projects the states on free atoms' orbitals, made orthogonal by Löwdin's method, and our own script averages over energy, so counts and shares are approximate.", "A shell's centre is the mean energy of the middle 80% of its filled states, over all its element's atoms, and its marks are the means around their 10% and 90% points. Its count includes its share of the bonds, so a formally empty shell has one too.", "Energies are from the Fermi level, and states are counted down to −12 eV, or −17 for Ce 5d. A shell may have gaps between its marks, so its centre is a mean and needn't be a level. Weight in a distant band can pull a mark far out, and the centre too.", "Densities of states are of both spins, and are converged to about 5%, except beside narrow peaks and in dips. Those at the Fermi level are averaged over about 0.1 eV, so beside a steep edge they take in its tail.", "The rest of the states lies in shells that aren't named, such as most elements' outer s, or in no orbital, as between the atoms. Most metals' empty p shells aren't projected on, so their neighbours' counts and shares take in part of that weight.", "The d shell of Ce is wide enough to take in part of the neighbours' states, so its weight in the filled states and at the Fermi level can be too high.", "These states are calculated without spin–orbit coupling, which would split Ce 4f and Ir 5d.", "The remaining notes are on the crystal's structure and ground state.", "r²SCAN leaves the 4f electron of trivalent Ce at the Fermi level, which can make an insulator a metal. A partly filled 4f shell has several states in r²SCAN, and a calculation can end in one that is up to 0.1 eV per atom above the lowest."], "caution": "The crystal's structure or ground state is in some doubt; see the notes after the results.", "values": {"filled_shells": {"Ce 5d": {"electrons_per_atom": 2.5, "centre_eV": -2.47, "lower_mark_eV": -4.2, "upper_mark_eV": -0.4}, "Ce 4f": {"electrons_per_atom": 1.0, "centre_eV": -1.0, "lower_mark_eV": -3.0, "upper_mark_eV": -0.1}, "Ni 3d": {"electrons_per_atom": 8.8, "centre_eV": -2.06, "lower_mark_eV": -3.2, "upper_mark_eV": -1.5}, "Ir 5d": {"electrons_per_atom": 7.9, "centre_eV": -3.01, "lower_mark_eV": -3.9, "upper_mark_eV": -1.7}}, "states_at_the_fermi_level_per_eV_per_atom": 1.6, "mean_states_per_eV_per_atom_in_ranges_from_the_fermi_level": {"−1.5 to 0 eV": 0.73, "−0.3 to 0 eV": 1.18, "0 to 0.3 eV": 2.6, "0 to 1.5 eV": 4.81}, "shares_at_the_fermi_level_percent": {"Ce 4f": 65, "Ce 5d": 21, "Ni 3d": 3, "Ir 5d": 2, "the rest": 9}, "states_at_the_fermi_level_per_eV_per_atom_of_its_element": {"Ce 5d": 0.66, "Ce 4f": 2.09, "Ni 3d": 0.21, "Ir 5d": 0.14}}, "structure": {"cell": {"a": 5.879, "b": 4.094, "c": 7.411, "beta": 108.26}, "sites": [["Ce", "2e", 0.2295, 0.25, 0.4319], ["Ce", "2e", 0.2298, 0.25, 0.9355], ["Ni", "2e", 0.6752, 0.25, 0.7962], ["Ir", "2e", 0.6819, 0.25, 0.2921]], "relaxed_in": "r²SCAN", "starting_structure": "a calculated one from the Alexandria database"}, "ground_state": {"method": "r²SCAN", "program": "our DFT code", "energy_above_hull_meV_per_atom": 46, "magnetic_order": "ferromagnetic", "kind_of_order_is_decided_in_this_method": false}, "notes_on_the_results": {"notes": ["Within 1.5 eV of the Fermi level the density of states, per eV and atom and averaged over about 0.1 eV, is highest (9.29) at +0.70 eV. It stays above half of that from +0.28 to +0.97 eV. Within 1.5 eV of the Fermi level it is lowest (0.27) at −1.00 eV.", "The remaining notes are on the crystal's structure and ground state.", "The magnetic order is undecided, since the lowest states are too close to rank with confidence. DFT often gives a metal weak moments that the real one lacks, so this one's may not be real."]}, "run_times": {"this_property": ["Our DFT code, r²SCAN single point with density of states (8 atoms, 315 k-points, 1,920-point k-mesh for the density of states, spin-polarised): 2.0 min on 16 vCPUs (Intel Xeon)."]}}